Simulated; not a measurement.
{"formula": "NaSeF5", "space_group": "Pnma", "property": "spin–orbit splittings at the band edges", "method": {"name": "r²SCAN with spin–orbit coupling", "program": "dft", "known_error": "In our tests on 11 semiconductors with no atom heavier than tellurium, r²SCAN's split-off energies were typically 5% under the measured ones (in Carrier and Wei, arXiv:cond-mat/0403409), while its gaps are usually too narrow, and its spin splittings have had only one test against measurement (Sakano et al., arXiv:1205.3005)."}, "notes": ["The bands, and so the gap, were made self-consistent with spin–orbit coupling, with no atom moved.", "The crystal has an inversion, which with time reversal keeps every level twofold, so no band's spins are split.", "Coordinates of k are in the reciprocal axes of the conventional cell.", "The remaining notes are on the crystal's structure and ground state.", "The gap of a halide in r²SCAN is typically 25 to 35% too narrow, by our tests."], "values": {"r²SCAN_gap_without_the_coupling_eV": 5.8, "r²SCAN_gap_with_the_coupling_eV": 5.78, "valence_top_at": "near k = (0, 0.17, 0)", "conduction_bottom_at": "near k = (0, 0, 0.38)", "valence_spin_splitting_meV": 0, "valence_spin_splitting_coefficient_α_eV_Å": 0, "conduction_spin_splitting_meV": 0, "conduction_spin_splitting_coefficient_α_eV_Å": 0}, "structure": {"cell": {"a": 9.824, "b": 5.753, "c": 7.228}, "sites": [["Na", "4c", 0.0036, 0.25, 0.1689], ["Se", "4c", 0.2695, 0.25, 0.8684], ["F", "4c", 0.3114, 0.25, 0.1023], ["F", "8d", 0.1003, 0.5259, 0.3522], ["F", "8d", 0.1405, 0.0257, 0.9488]], "relaxed_in": "r²SCAN", "starting_structure": "a guess, made by putting other elements into another crystal's structure, and relaxing or resizing it with learned potentials"}, "ground_state": {"method": "r²SCAN", "program": "dft", "energy_above_hull_meV_per_atom": 0, "magnetic_order": "none"}, "notes_on_the_results": {"notes": ["Without the coupling, neither edge is a threefold level that lies clear of the other bands, so no split-off energy is given."]}, "run_times": {"this_property": ["r²SCAN+SOC single point with band energies (28 atoms, 24 k-points, with a search for the band edges over many further k-points): 37 s on 16 vCPUs (Intel Xeon)."]}}